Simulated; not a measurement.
{"material": "P31c Si₃N₄(10-10) on Im-3m Mo(110)", "what": "A dielectric film's permittivity, and the inverse capacitance of its ideal interface, calculated in r²SCAN+rVV10", "check_against_measurements": "The interface capacitance from this method failed its check against measurements, so it is only an ideal, abrupt interface's and shouldn't be taken for a real device's. On six measured capacitors it did worse than guessing, being about 60 m²/F too low for two of amorphous Al₂O₃, for which sapphire stood in, and from 7 too low to 9 too high for the others. The permittivities were far better than guessing, but also missed the bars that were set beforehand: the static one through a few crystals with soft modes, and the electronic one narrowly.", "cell": {"method": "Both lattices are from r²SCAN+rVV10 in VASP, and the electrode is strained to fit the film. This is the pair's smallest fit, whose faces needn't be those that would grow. The learned potential PET-MAD, with D3's dispersion, relaxed 32 placings and chose the endings and how the two lie. r²SCAN+rVV10 in our DFT code then relaxed the stack to 0.01 eV/Å, within any symmetry that it nearly had, and with the electrode's last 3 Å held where that potential left it. The DFT runs have no spin. It wasn't searched for unstable modes, and nothing tests whether the two would react.", "film": {"bulk_lattice_lengths_A": [7.744, 7.744, 5.614], "atoms": 112, "thickness_between_outer_atoms_A": 26.9, "plane_at_the_interface_before_relaxing": "3 N"}, "electrode": {"bulk_lattice_lengths_A": [3.149, 3.149, 3.149], "atoms": 30, "thickness_between_outer_atoms_A": 8.8, "plane_at_the_interface_before_relaxing": "6 Mo", "strain_in_the_plane": "+2.9% and +0.4%"}, "shortest_distance_across": "2.12 Å, from the electrode's Mo to the film's N"}, "definitions": "The permittivity is along the film's normal. For a film of thickness t, 1/C per area is t/(ε ε₀) plus this one interface's inverse capacitance, and a capacitor's other interface adds its own. t counts from where the film would begin if all its atoms had the density of its middle, and each Å by which that plane is moved into the film adds 11.29/ε m²/F. A negative value only means that the film acts thinner than t. The added oxide thickness is the same quantity in Å of SiO₂. The electrode's imperfect screening is included. A small part of that, the Fermi level's rise within its bands, was worked out from its levels outside the program. Here t counts from 1.28 Å above the electrode's highest atom. Our DFT code's own output counts t from the input's dielectric_boundary, midway between the two sides, and lacks that small part, so it prints another value.", "with_relaxed_ions": {"method": "r²SCAN+rVV10, on 5×4 k-points with 0.15 eV of Gaussian smearing. A charged sheet over the film draws in 3×10¹² electrons per cm², and the values come from a straight line through the potential's change in the film. The ions relax in its field, at 0 K, with the film free along its normal and in shear but clamped in its plane. Constant forces cancel those that the first relaxation left.", "program": "Our DFT code (PAW, 500 eV)", "known_error": "The permittivity was a median of 4% from measurements at room temperature, on 39 crystals, but four of the five measured above 30 came out 18 to 110% too high. The inverse capacitance failed its check, and in trials on about 40 stacks a thicker film, a tighter relaxation or an electrode's finer k-mesh moved it by up to 0.8 m²/F, but for one that then fell into another structure.", "errors_from_the_lines_bend_and_any_leak_alone": {"permittivity": 0.008, "inverse_capacitance_m2_per_F": 0.02}, "static_permittivity": 7.84, "inverse_interface_capacitance_m2_per_F": -0.6, "added_oxide_thickness_A": -0.2}, "with_frozen_ions": {"method": "r²SCAN+rVV10, on 5×4 k-points with 0.15 eV of Gaussian smearing. A charged sheet over the film draws in 3×10¹² electrons per cm², and the values come from a straight line through the potential's change in the film. The ions are frozen.", "program": "Our DFT code (PAW, 500 eV)", "known_error": "The permittivity was 5% too high on average, against 36 measured crystals. This inverse capacitance wasn't compared with measurements. A k-mesh twice as fine moved it by up to 0.3 m²/F on ten electrodes. VASP repeated it within 0.5 on five of the six stacks that had a value in both codes.", "errors_from_the_lines_bend_and_any_leak_alone": {"permittivity": 0.003, "inverse_capacitance_m2_per_F": 0.03}, "electronic_permittivity": 4.07, "inverse_interface_capacitance_m2_per_F": -1.5, "added_oxide_thickness_A": -0.5}, "bulk_crystal": {"method": "The dielectric response of the film's bulk crystal in r²SCAN+rVV10, along the film's normal, at 0 K and in a fixed cell", "program": "our DFT code", "known_error": "Against measurements, the electronic value was 5% too high on average (41 crystals). The static one was a median of 5% off (43), but up to 60% too high where a mode is soft, and over three times too high in rutile.", "pressure_at_this_lattice_GPa": 0.0, "static_permittivity": 7.84, "electronic_permittivity": 4.07}, "structure": {"about": "As relaxed above. The first 112 atoms are the film's.", "cell_in_the_plane_A": [[5.614, 0.0], [0.0, 7.744]], "symbols": "N N N Si Si Si Si N N N N N Si Si Si Si N N N N N Si Si Si Si N N N N N N Si Si Si Si N N N N N Si Si Si Si N N N N N Si Si Si Si N N N N N N Si Si Si Si N N N N N Si Si Si Si N N N N N Si Si Si Si N N N N N N Si Si Si Si N N N N N Si Si Si Si N N N N N Si Si Si Si N N N Mo Mo Mo Mo Mo Mo Mo Mo Mo Mo Mo Mo Mo Mo Mo Mo Mo Mo Mo Mo Mo Mo Mo Mo Mo Mo Mo Mo Mo Mo", "positions_A": "2.76 0.18 42.43; 0.87 2.48 43.02; 1.46 5.28 42.86; 0.67 3.98 42.33; 1.82 1.54 42.13; 1.71 6.53 41.82; 4.12 7.53 41.18; 0.09 6.75 40.93; 2.98 6.36 40.62; 5.43 3.95 40.80; 1.50 1.74 40.46; 4.23 1.29 40.27; 5.55 2.39 40.00; 5.55 5.38 39.75; 2.75 1.43 39.34; 2.75 6.19 38.97; 1.41 5.13 38.77; 4.32 5.59 38.49; 2.48 7.80 38.35; 0.12 2.76 38.31; 2.94 2.73 38.22; 1.53 3.66 37.86; 4.38 2.65 37.26; 4.45 5.57 36.75; 2.78 0.29 36.67; 4.30 1.12 36.44; 3.01 6.38 36.18; 1.59 3.96 36.16; 4.42 3.96 36.14; 0.20 6.41 36.13; 1.50 1.10 35.83; 5.58 0.31 35.60; 1.62 5.58 35.57; 1.61 2.64 35.03; 4.42 3.65 34.45; 0.19 2.71 34.03; 2.99 2.75 34.02; 5.26 0.08 33.91; 1.51 5.65 33.84; 4.31 5.11 33.53; 5.59 6.26 33.26; 5.58 1.43 32.88; 2.78 5.31 32.71; 2.77 2.39 32.33; 1.50 1.24 32.06; 4.30 1.78 31.75; 2.46 3.96 31.68; 0.19 6.62 31.58; 3.00 6.59 31.56; 1.61 7.52 31.14; 4.42 6.52 30.56; 4.42 1.72 30.02; 2.77 4.18 29.99; 4.31 4.99 29.75; 3.00 2.54 29.46; 1.62 7.83 29.44; 4.42 7.83 29.44; 0.19 2.54 29.42; 1.50 4.99 29.14; 5.58 4.18 28.89; 1.61 1.72 28.86; 1.61 6.52 28.32; 4.42 7.52 27.74; 0.19 6.59 27.33; 3.00 6.62 27.31; 5.26 3.96 27.21; 1.50 1.78 27.13; 4.31 1.25 26.83; 5.58 2.39 26.56; 5.58 5.31 26.17; 2.78 1.44 26.01; 2.77 6.26 25.62; 1.50 5.12 25.36; 4.30 5.65 25.05; 2.46 7.83 24.97; 0.19 2.75 24.87; 3.00 2.72 24.85; 1.61 3.65 24.44; 4.42 2.65 23.85; 4.41 5.59 23.31; 2.77 0.31 23.29; 4.30 1.12 23.03; 2.99 6.42 22.76; 1.62 3.97 22.75; 4.42 3.96 22.73; 0.18 6.42 22.72; 1.50 1.12 22.43; 5.58 0.31 22.18; 1.60 5.59 22.17; 1.62 2.65 21.63; 4.42 3.65 21.03; 0.21 2.73 20.64; 3.01 2.74 20.61; 5.28 0.10 20.48; 1.48 5.64 20.44; 4.29 5.12 20.11; -0.04 6.26 19.82; 0.01 1.46 19.48; 2.74 5.34 19.32; 2.78 2.38 18.93; 1.50 1.24 18.60; 4.37 1.90 18.37; 2.41 3.96 18.31; 0.17 6.55 18.11; 2.94 6.64 18.19; 1.56 7.53 17.55; 4.33 6.50 17.18; 4.58 1.82 16.66; 2.52 4.11 16.62; 3.93 5.13 16.13; 2.97 2.43 16.08; 4.46 0.13 16.17; 4.13 3.19 6.00; 3.20 4.48 8.07; 4.14 3.18 10.28; 3.16 4.48 12.45; 4.17 3.31 14.57; 5.07 5.77 6.00; 4.13 7.06 8.07; 5.07 5.77 10.28; 4.12 7.06 12.49; 5.17 5.70 14.48; 0.39 0.61 6.00; 5.07 1.90 8.07; 0.39 0.61 10.30; 5.02 1.87 12.50; 0.39 0.52 14.72; 1.33 3.19 6.00; 0.39 4.48 8.07; 1.33 3.17 10.27; 0.41 4.48 12.44; 1.24 2.99 14.72; 2.26 5.77 6.00; 1.33 7.06 8.07; 2.27 5.77 10.27; 1.33 7.08 12.45; 2.22 5.67 14.60; 3.20 0.61 6.00; 2.26 1.90 8.07; 3.20 0.60 10.27; 2.26 1.91 12.49; 2.95 0.57 14.75"}, "run_times": ["structure search with the learned potential PET-MAD and D3 (142 atoms): 605 s on 16 vCPUs (AMD EPYC).", "r²SCAN+rVV10 relaxation of the stack in our DFT code (142 atoms): 812 s on 16 vCPUs (AMD EPYC).", "r²SCAN+rVV10 gating of the stack with frozen ions in our DFT code (142 atoms): 708 s on 16 vCPUs (AMD EPYC).", "r²SCAN+rVV10 gating of the stack with relaxed ions in our DFT code (142 atoms): 1,509 s on 32 vCPUs (AMD EPYC).", "r²SCAN+rVV10 dielectric response of the bulk crystal in our DFT code (28 atoms): 87 s on 16 vCPUs (AMD EPYC)."]}